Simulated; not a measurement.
{"formula": "SrCuVO4(OH)", "space_group": "P2_12_12_1", "property": "band gap", "method": {"name": "HSE06, without phonons or spin–orbit coupling", "program": "dft", "known_error": "In our tests on nine magnetic oxides of copper, HSE06's gap was always wider than the measured one, by 1.4 eV on average."}, "notes": ["Whether the gap is direct is judged in the zone of the magnetic cell, which is twice as large as the crystal's primitive cell and folds its bands.", "Excitations within a partly filled d shell can absorb light far below this gap.", "The remaining notes are on the crystal's structure and ground state.", "r²SCAN can choose the wrong magnetic order, or give one to a crystal that really has none."], "values": {"band_gap_eV": 3.98, "gap_type": "direct", "least_direct_gap_eV": 3.98, "sizes_of_the_largest_moments_within_atomic_spheres_μB": {"Cu": 0.76}}, "structure": {"cell": {"a": 5.869, "b": 7.535, "c": 9.684}, "sites": [["Sr", "4a", 0.0231, 0.1352, 0.1739], ["Cu", "4a", 0.2503, 0.2536, 0.499], ["V", "4a", 0.0112, 0.6092, 0.6676], ["O", "4a", 0.0028, 0.1084, 0.4396], ["O", "4a", 0.0033, 0.9256, 0.9487], ["O", "4a", 0.0581, 0.7872, 0.5643], ["O", "4a", 0.2351, 0.1328, 0.7426], ["O", "4a", 0.2384, 0.604, 0.7757], ["H", "4a", 0.0119, 0.995, 0.4895]], "relaxed_in": "r²SCAN", "starting_structure": "a calculated one from the Materials Project"}, "ground_state": {"method": "r²SCAN", "program": "dft", "energy_above_hull_meV_per_atom": 0, "band_gap_eV": 1.45, "magnetic_order": "antiferromagnetic"}, "run_times": {"this_property": ["HSE06 single point (72 atoms, 8 k-points, spin-polarised): 95 s on 32 vCPUs (AMD EPYC)."]}}